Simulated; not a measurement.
{"formula": "Ba3CaCu", "space_group": "Pm-3m", "property": "Bader charges", "method": {"name": "r²SCAN, with Bader's analysis of the density", "program": "our DFT code", "known_error": "In our tests on over 100 crystals, our DFT code's and VASP's mean charges of an element differed by 0.01 e in the median, and by about 0.3 e at most, in perchlorates, where our DFT code's match a calculation with all the electrons."}, "notes": ["A Bader charge is not an oxidation state: in a salt it's usually smaller, and in an alloy it also counts how the atoms share the space.", "Our own script averages the atoms' charges, and gives any maximum of the density on a bond between two like atoms of a non-metal or metalloid to those atoms.", "Electrons between the atoms, as in an electride, count as an atom's unless the density has a maximum there."], "values": {"mean_charges_e": {"Ba": 0.84, "Ca": -1.05, "Cu": -1.47}, "mean_basin_volumes_Å3": {"Ba": 43.5, "Ca": 88.2, "Cu": 41.2}}, "structure": {"cell": {"a": 6.383}, "sites": [["Ba", "3c", 0, 0.5, 0.5], ["Ca", "1a", 0, 0, 0], ["Cu", "1b", 0.5, 0.5, 0.5]], "relaxed_in": "r²SCAN", "starting_structure": "a calculated one from the Alexandria database"}, "ground_state": {"method": "r²SCAN", "program": "our DFT code", "energy_above_hull_meV_per_atom": 107, "magnetic_order": "none"}, "run_times": {"this_property": ["Our DFT code, r²SCAN single point with Bader charges (5 atoms, 500 k-points): 15 s on 4 vCPUs (Intel Xeon)."]}}